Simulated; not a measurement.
{"formula": "Tl2TeBr6", "space_group": "P4/mnc", "property": "relaxed structure and ground state", "method": {"name": "LAK", "program": "VASP 6.6.1", "in_general": "The crystal is relaxed with density functional theory in VASP, a plane-wave PAW code, using LAK, a meta-GGA functional, with spin. DFT starts from a learned potential's guess (PET-MAD or PET-OMat) where that lies near the starting structure, and from the starting structure too where the guess goes far. A few collinear magnetic orders are tried wherever a moment survives, and the relaxation keeps the starting symmetry unless such an order lowers it. All this is at 0 K, for perfectly ordered crystals, without zero-point energy, spin–orbit coupling, a Hubbard U or long-range dispersion forces. VASP gives the energies, forces and stresses, and our own optimiser moves the atoms and the cell, with the stress corrected for the finite cutoff.", "caveats": ["Spin–orbit coupling, which is left out, may narrow this gap. In our tests on 202 insulators with thallium, pooled over methods from PBE and r²SCAN to hybrids and G₀W₀, it took 0.15 eV off the gap in the median, and up to 1.0."]}, "structure": {"cell": {"a": 7.482, "c": 11.217}, "sites": [["Tl", "4d", 0, 0.5, 0.25], ["Te", "2a", 0, 0, 0], ["Br", "4e", 0, 0, 0.2457], ["Br", "8h", 0.2054, 0.3038, 0]], "relaxed_in": "LAK", "starting_structure": "a measured one from the Crystallography Open Database", "before_relaxation": {"space_group": "P4/mnc", "cell": {"a": 7.468, "c": 10.682}, "sites": [["Tl", "4d", 0, 0.5, 0.25], ["Te", "2a", 0, 0, 0], ["Br", "4e", 0, 0, 0.255], ["Br", "8h", 0.2292, 0.2883, 0]]}}, "values": {"volume_Å3_per_atom": 34.88, "density_g_per_cm3": 5.37, "formation_energy_eV_per_atom": -0.741, "band_gap_eV": 2.29, "least_direct_gap_eV": 2.49, "magnetic_order": "none"}, "measured": ["Measured at an unlisted temperature: a = 7.468 Å and c = 10.682 Å (Journal of Alloys and Compounds 367, 115, 2004; COD 1533512). The relaxed volume is 5.4% larger. In the measured cell, the relaxed fractional coordinates put every atom within 0.22 Å of its measured place."], "notes_on_the_results": {"notes": ["Relaxed Tl₂TeBr₆: space group P4/mnc, 18 atoms in the primitive cell, 34.88 Å³ per atom, 5.37 g/cm³", "Neighbours: Tl has 8 Br (4 at 3.52 and 4 at 3.74 Å) [distorted TlBr₈ cube; 4 more Br at 4.23 Å]. Te has 6 Br (4 at 2.74 and 2 at 2.76 Å) [TeBr₆ octahedron]. Br1 has 1 Te at 2.76 Å and 4 Tl at 3.74 Å. Br2 has 1 Te at 2.74 Å and 2 Tl at 3.52 Å.", "DFT ends in this structure both from the starting structure and from a learned potential's guess.", "Formation energy: −0.741 eV per atom, from hcp Tl (space group P6_3/mmc), trigonal Te (space group P3_121) and solid Br₂ (space group Cmce).", "Magnetism: no moments survive from a start with parallel spins.", "Band gap (LAK): 2.29 eV, indirect, from M to R. The least direct gap is 2.49 eV, at R. Spin–orbit coupling, which is left out, may narrow this gap. In our tests on 202 insulators with thallium, pooled over methods from PBE and r²SCAN to hybrids and G₀W₀, it took 0.15 eV off the gap in the median, and up to 1.0."]}, "run_times": {"this_calculation": ["VASP, LAK single point, 2 runs (18 atoms, 8 k-points, spin-polarised, light settings): 7.9 to 8.2 min each on 4 vCPUs (AMD EPYC).", "The learned potential PET-OMat, finite-difference Hessian to precondition DFT's relaxation, 3 runs (18 atoms): 9 to 11 s each on 4 vCPUs (AMD EPYC), summing to 31 s.", "VASP, LAK relaxation, 3 runs (18 atoms): from 5.7 min (8 k-points, 6 steps) to 9.4 min (36 k-points, 3 steps) on 16 vCPUs, summing to 22 min.", "VASP, LAK single point with band energies (18 atoms, 18 k-points, bands at 49 k-points): 9.1 min on 16 vCPUs (AMD EPYC).", "Together these used 9.5 vCPU-hours."]}}